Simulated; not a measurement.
{"property": "capture of carriers at a defect's level", "host": "germanium", "formula": "Ge", "space_group": "Fd-3m", "defect": "S on a site of Ge", "symbol": "S_Ge", "level": "(+1/0)", "series": ["Capture at the levels of S_Ge in germanium", "Capture at the (+1/0) level of S_Ge in germanium, alone and with a neighbouring defect", "Capture at the (+1/0) level of defects on a site of Ge in germanium", "Capture at the (+1/0) level of S on a group-IV site, in several hosts"], "method": "Every value is calculated by DFT, and not measured, in our plane-wave PAW DFT code. Each is under its method's name: the screened hybrid HSE06; DD-r²SCAN, which is r²SCAN with a share of 1/ε∞ = 0.065 of unscreened exact exchange; the middle-range hybrid HISS; or plain r²SCAN, whose gap is too narrow. The cell has 216 sites, on the measured lattice (at 298 K, doi:10.1107/S0021889875010965), with a shifted 2×2×2 k-mesh and smooth cutoffs centred on 360 eV (HSE06 and HISS) and 390 eV (DD-r²SCAN and r²SCAN). The defect's runs and the band edges take large frozen cores for Ge. Each charge's start came from a search of many sites, shapes and spins in r²SCAN and HSE06, on an earlier build. HSE06 relaxed those starts. To find two states that a downhill path joins, one charge's structure is then given the other charge and relaxed. Each method relaxed both states at those spins, and followed each along the line through the minima, with closed shells kept unpolarised. Lower electronic states were searched for at both minima's structures, and not at the other points. The points take a looser SCF tolerance than the default, which moved a test's energy by under 0.2 meV. Where the carrier leaves its orbital on the defect, the difference of the two curves is extended as a straight line. Levels have Kumagai and Oba's correction (Phys. Rev. B 89, 195205), and count from that method's own band edges. Cross-sections follow Alkauskas, Yan and Van de Walle (Phys. Rev. B 90, 075202), on each method's anharmonic curves. All take HSE06's electron–phonon coupling with the bands within 26 meV of the edge, uncorrected for the cell's charge, and a point charge's Sommerfeld factor at HSE06's harmonic mean mass. That analysis is by our own code. There is no spin–orbit coupling, dispersion term, vibrational entropy or narrowing of the gap by vibrations.", "lab_check": {"result": "This kind missed most of the marks that were set before it was compared with measurements. Only its levels passed. The figures are HSE06's, mostly for Si, Ge and GaN, and no gate oxide or silicon nitride was checked.", "levels": "Passed in HSE06 and DD-r²SCAN, and missed in the other two. 55 of 57 were found, and missed by 0.13 eV on average (10% of the gap), and by up to 0.67. DD-r²SCAN's missed by 0.13, HISS's by 0.18 and r²SCAN's by 0.28. Differences within a host missed by 0.14 eV, which is 90% of their mean size, though those over 0.2 eV had the right sign in 93% of pairs. The only three in oxides (Ga₂O₃ and ZnO) were all about 0.4 eV too shallow (34 to 71% of their depth). HSE06's gaps of GaN and AlN are 8% too narrow, and the other hybrids' 5 to 16% too wide. Oxides' gaps may be further off.", "relaxation_energies": "Missed. 20 were too large by 0.17 eV on average (53% of the measured mean), as an offset and not a factor, and the other hybrids' were larger still. In GaN about 0.07 eV of that comes from how the measured ones are defined. Changes within a host were good to 28%, and those over 0.1 eV had the right sign in 96% of pairs. Ten phonon energies were 37% too low, largely as they leave out the ions beyond the cell.", "light": "Missed. All 16 energies were too low, by 0.45 eV on average (17%; DD-r²SCAN's missed by 12% and HISS's by 11%) and by up to 1.3 in ZnO, though changes over 0.2 eV within a host all had the right sign. Ten widths in GaN were within 11% on average, but their order was unreliable.", "cross_sections": "Missed badly. 30 of 44 got a value. The 16 that release under three times their relaxation energy were off by a median factor of 10, and by up to 10⁵. The other 14 were off by a median factor of about 6,000, and by up to 10¹⁰ or more, nearly all too low, as were all 7 at attractive centres.", "barriers": "Missed. The cross-sections' own had a value for only 11, which missed by 0.02 eV on average, or as much as their size. Of the 16 classical barriers on the curves, 8 were under 0.1 eV, and the rest were 0.12 to 2.3 eV. So a high barrier or a small cross-section here doesn't show that the real capture is slow."}, "known_error": "A random sample, of 69 levels of 25 defects, was repeated in HSE06 in a cell about twice as large, at one k-point. In gaps over 2 eV the levels moved by 0.3% of the gap on average, the relaxation energies by 1.5% of their mean and the barriers by 5% of theirs. In narrower gaps those were 1.3%, 7% and 27%, the last mostly in a few cases. Cross-sections typically moved under twofold, but at worst by over 10⁵ (in Ge). By the later, fuller set of those repeats, about one in nine distances between the minima, and one in seven Huang–Rhys factors, moved by 10% or more. Searching 26 crossings in all coordinates changed their barriers by about 20% of their mean, and lowered 5 by over 0.1 eV. In a small cell, VASP's HSE06 repeated 172 sums of the two relaxation energies to 0.3% of their mean in the wider gaps, and to 0.5% in the narrower. In one more it ended in another electronic state, and was 55% higher. A barrier that rests on an extended curve is rough. Searching 61 defects again, with three times the random moves, found a lower state at 7 of their 183 stable charges (4%).", "definitions": "Q is the mass-weighted distance along the straight line from the higher charge's minimum (x = 0) to the lower's (x = 1). A charge's relaxation energy is its energy at the other's structure above its own minimum. Its phonon energy is from the cell's curvature along Q about that minimum, and its Huang–Rhys factor counts the phonons in its relaxation. A barrier on the curves is the least classical energy at which the two states meet, with the carrier at its band's edge. Tunnelling or a crossing off the line can make a real activation energy far lower, and a repulsive centre's field adds to it. Marcus's is (released − λ)²/4λ, for the mean relaxation energy λ, where the two are within twofold. A capture is inverted if it releases more than the final charge's relaxation energy. Light's energies are vertical ones, between the level and that band's edge. They're given where they lie in the gap and both charges keep the carrier on the defect, and don't show that it glows. A width is at half height, for a Gaussian. It takes one vibration along the line for all those in the cell, and so is narrower than they would give wherever soft and stiff ones both take part. A cross-section is for direct capture by many phonons alone, into one final structure, and is the coefficient over √(3kT/m), with the density-of-states mass. It leaves out capture through excited or hydrogen-like states, other vibrations, Auger capture and light, so a real one can be far larger. The carrier is taken to be in its band, though many oxides trap holes by themselves. A host's atom between the sites, with an empty site beside it, has sometimes just swung aside by about 1 Å, with its bonds whole. A small v is a vacancy.", "notes_with_values_in_HSE06_unless_they_name_another_method": ["Some of these results are doubtful; see the notes after them."], "band_gap_eV": {"HSE06": 0.79, "DD-r²SCAN": 0.7, "HISS": 1.06, "r²SCAN": 0.45}, "level_above_valence_band_eV": {"HSE06": 0.44, "DD-r²SCAN": 0.42, "HISS": 0.57, "r²SCAN": 0.33}, "distance_between_the_minima_u½Å": {"HSE06": 8.06, "DD-r²SCAN": 7.79, "HISS": 7.47, "r²SCAN": 7.82}, "longest_move_of_an_atom_Å": {"HSE06": 1.07, "DD-r²SCAN": 1.04, "HISS": 1.01, "r²SCAN": 1.04}, "states": [{"charge": 1, "net_spin_μB": 1, "structure_in_HSE06": "One S lies on a 4-fold site of Ge, with 4 Ge at 2.52 Å.", "relaxation_is_a_rough_one_from_an_extended_curve_in": "HSE06 and DD-r²SCAN", "relaxation_energy_eV": {"HSE06": 0.64, "DD-r²SCAN": 0.59, "HISS": 0.55}, "phonon_energy_meV": {"HSE06": 16, "DD-r²SCAN": 16, "HISS": 15}, "Huang_Rhys_factor": {"HSE06": 39.0, "DD-r²SCAN": 37.0, "HISS": 36.0}}, {"charge": 0, "net_spin_μB": 0, "structure_in_HSE06": "One S lies between the sites, with 3 Ge at 2.38 Å. A 4-fold site of Ge is empty, 1.07 Å from the S.", "relaxation_energy_eV": {"HSE06": 0.14, "DD-r²SCAN": 0.05, "HISS": 0.25}, "phonon_energy_meV": {"HSE06": 15, "DD-r²SCAN": 14, "HISS": 15}, "Huang_Rhys_factor": {"HSE06": 9.4, "DD-r²SCAN": 3.8, "HISS": 16.0}}], "electron_capture": {"reaction": "S_Ge(+1) + e⁻ → S_Ge(0)", "centre": "attractive", "energy_released_eV": {"HSE06": 0.36, "DD-r²SCAN": 0.28, "HISS": 0.49, "r²SCAN": 0.12}, "barrier_on_the_curves_eV": {"HSE06": "not found, as the level stops moving", "DD-r²SCAN": "not found, as the level stops moving", "HISS": "not found, as the level stops moving"}, "emitted_light_eV": {"HSE06": 0.22, "DD-r²SCAN": 0.23, "HISS": 0.24}, "absorbed_light_that_frees_the_carrier_eV": {"HISS": 1.04}, "no_cross_section": "No usable electron–phonon coupling was obtained."}, "hole_capture": {"reaction": "S_Ge(0) + h⁺ → S_Ge(+1)", "centre": "neutral", "energy_released_eV": {"HSE06": 0.44, "DD-r²SCAN": 0.42, "HISS": 0.57, "r²SCAN": 0.33}, "barrier_on_the_curves_eV": {"HSE06": 0.03, "DD-r²SCAN": 0.02, "HISS": 0.0}, "absorbed_light_that_frees_the_carrier_eV": {"HSE06": 0.57, "DD-r²SCAN": 0.48, "HISS": 0.82}, "direct_multiphonon_cross_section_at_300_K_cm²": {"HSE06": 5.9e-15, "DD-r²SCAN": 8.5e-15, "HISS": 2.3e-14}, "its_range_among_the_hybrids_in_decades": 0.6, "in_HSE06": {"coupling_eV_per_u½Å": 0.0074, "coupling_taken_at": "S_Ge(+1)", "Sommerfeld_factor_at_300_K": 1.0, "coefficient_at_300_K_cm³_per_s": 1.1e-07, "cross_section_cm²": {"150 K": 4e-15, "450 K": 5.8e-15}, "its_activation_energy_near_300_K_eV": 0.0}}, "agreement_between_methods": {"the_level_lies": {"in the gap's upper half": "HSE06, DD-r²SCAN, HISS and r²SCAN"}, "the_electron's_capture_is": {"inverted": "HSE06, DD-r²SCAN and HISS"}, "the_hole's_capture_is": {"not inverted": "HSE06 and DD-r²SCAN", "inverted": "HISS"}, "range_of_λ_among_the_hybrids_as_percent_of_its_mean": 21}, "atoms_in_HSE06": {"orbital_that_takes_the_carrier": "By Löwdin's projections at x = 0.44 and one k-point, which can make like atoms differ, it has 32% on Ge2 (mostly p) and 10% on S1 (mostly p), and 16% on the half of the atoms that is furthest from the defect.", "bonds_and_near_distances_that_change_most_Å_from_+1_to_0": ["Ge2–S1 2.522 → 3.210", "S1–Ge4 2.524 → 2.377", "Ge3–S1 2.523 → 2.377", "Ge1–S1 2.522 → 2.377", "Ge5–Ge8 2.459 → 2.436", "Ge9–Ge6 2.459 → 2.436"], "columns": "atom | place at x = 0, in Å from the defect's middle | move to x = 1, in Å | moments at x = 0 and 1, in μB", "nearest_atoms": ["S1 | 0.00 0.00 0.00 | 0.62 0.62 -0.62 | 0.06 0.00", "Ge1 | 1.46 1.46 1.46 | 0.04 0.04 -0.05 | 0.10 0.00", "Ge2 | -1.46 -1.46 1.46 | 0.22 0.22 -0.22 | 0.10 0.00", "Ge3 | 1.46 -1.46 -1.46 | 0.04 0.05 -0.04 | 0.10 0.00", "Ge4 | -1.46 1.46 -1.46 | 0.05 0.04 -0.04 | 0.10 0.00", "Ge5 | 2.83 2.83 -0.03 | 0.06 0.06 0.01 | 0.01 0.00", "Ge6 | 2.83 0.03 -2.83 | 0.06 -0.01 -0.06 | 0.01 0.00", "Ge7 | 0.03 -2.83 2.84 | -0.16 0.04 -0.04 | 0.01 0.00", "Ge8 | 4.24 4.24 1.42 | 0.05 0.05 0.00 | 0.01 0.00", "Ge9 | 4.24 -1.42 -4.24 | 0.04 0.00 -0.04 | 0.01 0.00"]}, "curves_in_HSE06": {"columns": "x | Q in u½Å | the cell's energy in eV above its own minimum, of S_Ge(+1) | of S_Ge(0). Brackets mark a point that the curve leaves out, as one charge's electrons are changing their state there or before it, and a dash one that wasn't obtained.", "points": ["-0.85 | -6.88 | 2.680 | 2.599", "-0.67 | -5.39 | 1.452 | 1.462", "-0.46 | -3.74 | 0.628 | 0.712", "-0.27 | -2.21 | 0.201 | 0.326", "0.00 | 0.00 | 0.000 | 0.137", "0.11 | 0.90 | 0.025 | 0.156", "0.22 | 1.79 | 0.077 | 0.208", "0.33 | 2.69 | 0.109 | 0.269", "0.44 | 3.58 | 0.141 | 0.287", "0.56 | 4.48 | 0.200 | 0.219", "0.67 | 5.38 | 0.286 | 0.138", "0.78 | 6.27 | 0.391 | 0.067", "0.89 | 7.17 | 0.506 | 0.018", "1.00 | 8.06 | (0.616) | 0.000", "1.28 | 10.33 | (0.830) | 0.160", "1.52 | 12.29 | (1.330) | 0.651", "1.74 | 14.01 | – | 1.411", "1.97 | 15.90 | – | 2.582"]}, "host_crystal": {"primitive_cell_Å": ["0.0000 2.8289 -2.8289", "-2.8285 -2.8288 0.0000", "0.0000 2.8289 2.8289"], "supercell_matrix": [[3, 6, 3], [3, 0, 3], [3, 0, -3]], "nearest_image_Å": 17, "means_over_directions_in_HSE06": {"optical_permittivity": 15.36, "static_permittivity": 15.4}, "masses_of_one_band_and_valley_in_HSE06": {"electron": {"density_of_states": 0.21, "harmonic_mean": 0.12}, "hole": {"density_of_states": 0.39, "harmonic_mean": 0.077}}}, "notes_on_the_results": {"notes_with_values_in_HSE06_unless_they_name_another_method": ["In S_Ge(0), S has left its site.", "In HSE06, DD-r²SCAN and HISS the level stops moving along the line before it reaches the conduction band. An excited state, which an extended curve may follow, or other motions could still take it there, so this doesn't show that electrons are captured slowly.", "In HSE06 and HISS the carrier moves to other atoms on the way to the conduction band, and the curves follow it. Its first orbital might still reach the band.", "In HSE06 a curve has a hump between the minima, so the straight line is a poor path, and its barriers, phonon energies and cross-sections may be far off.", "In DD-r²SCAN the curves leave out one or more points at or between the minima, from where the energy or slope breaks from their trend, so barriers beyond that are less sure.", "In DD-r²SCAN and HISS an atom moves by over 0.6 Å, so one straight vibration describes the change only roughly.", "In r²SCAN the two states didn't keep one localised orbital and their own minima along the line, so there are no curves."]}, "run_times": ["HSE06 relaxation and search for lower electronic states in our DFT code, 3 runs (216 atoms): 31 to 77 s each on one H200.", "HSE06 in our DFT code: both charges' relaxations, the points of both curves, and the searches for lower electronic states (216 atoms): 495 s on one H100.", "HSE06 relaxation of the perfect supercell, and band edges in the primitive cell, in our DFT code (216 atoms): 15 s on one H100.", "HSE06 electron–phonon couplings with the band edges in our DFT code (216 atoms): 254 s on one H200.", "DD-r²SCAN in our DFT code: both charges' relaxations, the points of both curves, and the searches for lower electronic states (216 atoms): 718 s on one H200.", "DD-r²SCAN relaxation of the perfect supercell, and band edges in the primitive cell, in our DFT code (216 atoms): 21 s on one H200.", "HISS in our DFT code: both charges' relaxations, the points of both curves, and the searches for lower electronic states (216 atoms): 484 s on one H200.", "HISS relaxation of the perfect supercell, and band edges in the primitive cell, in our DFT code (216 atoms): 36 s on one H200.", "r²SCAN in our DFT code: both charges' relaxations, the points of both curves, and the searches for lower electronic states (216 atoms): 4,521 s on 32 vCPUs (AMD EPYC).", "r²SCAN relaxation of the perfect supercell, and band edges in the primitive cell, in our DFT code (216 atoms): 46 s on 32 vCPUs (AMD EPYC)."]}